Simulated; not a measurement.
{"formula": "Na2MnNpCl8", "space_group": "P2/m", "property": "magnetic ground state among collinear orders", "method": {"name": "r²SCAN+U (U = 1.7 eV on Mn and 1 eV on Np)", "program": "dft", "known_error": "On oxides and halides with a U in our tests, it told rightly whether a magnet has a net moment or is an antiferromagnet in 158 of 184, missed measured ordered moments by 0.3 μB on average, and gave an order to 10 of 11 that really have none."}, "notes": ["The moments are spins alone, and a site's is that within a sphere whose radius is about 0.4 of its atom's shortest bond.", "The values with spin–orbit coupling rest on a further run, with no atom moved and the spins started along c. All the others leave it out. A small change in an actinide's spin doesn't show that the coupling matters little.", "The moments on neptunium are the spins alone, without the orbital moment, which opposes the spin and is usually as large or larger. The real moments on neptunium, and their order, may be quite different, or they may vanish.", "In our tests on five chlorides and bromides, the gap in r²SCAN with a U was up to 1.5 eV too narrow."], "caution": "Some of these results are doubtful; see the notes after them.", "values": {"magnetic_order": "ferromagnetic", "kind_of_order_is_decided_in_this_method": false, "net_moment_μB_per_formula_unit": 8.0, "magnetisation_T": 0.29, "site_moments_μB": {"Mn": 4.41, "Np": 2.88}, "with_spin_orbit": {"sizes_of_spin_moments_μB": {"Mn": 4.41, "Np": 2.74}, "net_spin_moment_μB_per_formula_unit": 7.87}, "without_it_on_the_same_k_points": {"sizes_of_spin_moments_μB": {"Mn": 4.41, "Np": 2.88}, "net_spin_moment_μB_per_formula_unit": 8.0}, "list_of_orders": [{"order": "parallel spins", "energy_meV_per_magnetic_atom": 0}, {"order": "spins opposed in none of the Mn–Np pairs at 4.02 Å, all of the Mn–Mn pairs at 6.19 Å and none at 6.46 Å", "energy_meV_per_magnetic_atom": 0.0}, {"order": "spins opposed in none of the Mn–Np pairs at 4.02 Å, none of the Mn–Mn pairs at 6.19 Å and all at 6.46 Å", "energy_meV_per_magnetic_atom": 0.1}, {"order": "spins opposed in all of the Mn–Np pairs at 4.02 Å, all of the Mn–Mn pairs at 6.19 Å and all at 6.46 Å", "energy_meV_per_magnetic_atom": 0.7}, {"order": "Mn opposed to Np (spins opposed in all of the Mn–Np pairs at 4.02 Å, none of the Mn–Mn pairs at 6.19 Å and none at 6.46 Å)", "energy_meV_per_magnetic_atom": 1.0}]}, "structure": {"cell": {"a": 6.194, "b": 8.04, "c": 6.459, "beta": 93.93}, "sites": [["Na", "2i", 0, 0.2323, 0], ["Mn", "1g", 0.5, 0, 0.5], ["Np", "1h", 0.5, 0.5, 0.5], ["Cl", "2m", 0.2528, 0, 0.1985], ["Cl", "2n", 0.2376, 0.5, 0.1689], ["Cl", "4o", 0.2786, 0.2556, 0.6565]], "relaxed_in": "r²SCAN+U (U = 1.7 eV on Mn and 1 eV on Np)", "starting_structure": "a calculated one from the Alexandria database"}, "ground_state": {"method": "r²SCAN+U", "program": "dft", "energy_above_hull_meV_per_atom": 37}, "notes_on_the_results": {"notes": ["By their coarse meshes of k-points, the list's energies can be several meV off.", "The magnetic order is undecided, since the lowest states are too close to rank with confidence. One of them has opposed spins and no net moment, and the values are for another.", "This is the lowest state found from 12 collinear starts. The list's distances and energies, per Mn or Np atom, are from rougher runs with fewer k-points, on the structure relaxed from parallel spins. With the full k-points, and relaxed only where that promised a gain, the best other state lies within 0.1 meV per Mn or Np atom of it. The gap depends on the order: in r²SCAN+U and on the same k-points, another state, with opposed spins and no net moment, has a gap that is 0.12 eV wider. In the rougher runs, an opposed order at +0.3 meV per Mn or Np atom has a gap in r²SCAN+U that is 0.26 eV wider than parallel spins'. The list leaves out further states, from +0.3 up.", "The electrons with a U may settle in several states, and this is the lowest that a search found in this cell."]}}